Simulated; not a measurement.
{"property": "core-level binding energies and their shifts (XPS)", "surface": "bare RuAl(110)", "species": "SiH2I2 (diiodosilane), after a reaction on the surface. It is split into SiH (bonded to the surface's Ru), H (bonded to the surface's Ru), I (bonded to the surface's Ru) and I (bonded to the surface's Al and Ru). Within the adsorbate 1 Si–H and 2 I–Si bonds opened.", "structure_from": "r²SCAN+rVV10 in our DFT code relaxed it, after a search with a learned potential. That search was for the whole adsorbate and met this product on the way, so other products may lie lower, and the barrier to it wasn't calculated. In that functional it lies at -5.81 eV from the clean slab and the free adsorbate.", "series": ["Core levels of the products of the adsorption of the disubstituted silanes, SiH2X2, on bare RuAl(110), changing the group X", "Core levels of the products of the adsorption of SiH2I2 on bare silicides and aluminides, changing the compound"], "slab": "The slab was cut from the bulk crystal, with 4 atomic layers. The lowest 2 are held at the bulk's places. Here its cell has 32 Ru, 32 Al, Si, 2 H and 2 I in all, on 1.00 nm², which makes 1.00 of the added species per nm².", "definition": "A binding energy is the energy that takes one electron out of that atom's core shell, with the other electrons relaxed and the nuclei held, as in the main line of an X-ray photoelectron spectrum (XPS). It counts from the Fermi level. For a shift from a gas, the clean face's work function is added. A shift is this line less the other, so that a positive one is a higher binding energy. Its initial-state part is the change in the depth of the shell's Kohn–Sham level without a hole, and its final-state part is the rest, which is negative where the hole is better screened. Satellites, multiplets and vibrations are left out.", "method": "Plane-wave PAW DFT in VASP 6.6.1, in r²SCAN, RPBE and PBEsol, all on that one structure, with a cutoff of 450 eV, real-space projectors, Gaussian smearing of 0.15 eV, a Γ-centred 3×3 mesh, and the Coulomb kernel cut off across the vacuum. The PAW files are Ru, Al_GW, Si_GW, H and I. Each energy is the difference of two self-consistent total energies, with and without the hole (ΔSCF). The hole is spherical and has no spin, and the rest of the core is frozen. The runs have no spin. The electron goes to the Fermi level. Our own classical correction, for a charge and its mirror image with the calculated dipole, takes out the repulsion of the hole's periodic images. Charges are Bader's, from critic2, and count the hole's own. They're only a rough guide to a shift, since a hole makes its atom's basin swell, and the border between two atoms of one element moves easily. So a species' gain of Bader electrons overstates what the hole draws from the slab, most of all where its atom is bonded to the surface. A bond here is a distance within about 0.4 Å of the sum of two covalent radii. For H that is 0.3 Å, so a line's fragment may be named without an H that bridges to the surface.", "scale": "The calculation gives only differences, so each functional is made to match one measured line of each element, which no shift depends on: Si 2p3/2 at 107.1 eV in SiH4 gas (our estimate from the 107.3 eV that Ozaki et al., 2016 give for Si 2p, which we take for the doublet's centre); I 3d5/2 at 627.56 eV in HI gas (as given by Beach, 1985); Ru 3d5/2 at 280 eV from the Fermi level in ruthenium (as given by the X-Ray Data Booklet); Al 2p3/2 at 72.7 eV from the Fermi level in aluminium (as given by Preobrajenski et al., 2021).", "known_errors": "Our lab check was on faces of metals, clean and with atoms or small molecules. r²SCAN missed 19 measured shifts of the substrate's own top atoms by 0.07 eV on average, or 20% of their mean size (RPBE by 0.06 eV and PBEsol by 0.06 eV), and by 0.1 at most, and had the right sign in 15 of the 15 of 0.2 eV or more. It missed 34 binding energies by 0.20 eV on average, or 0.05% (RPBE by 0.26 eV and PBEsol by 0.27 eV), and by 0.7 at most. In a change of those from one species or surface to another it missed by 0.29 eV, or 23% of the changes' mean size. That met our own marks. It had no case like this one, with such a species on this sort of substrate, so these values' errors may be larger. The scale of Ru and Al is set in a metallic crystal, and carries over to other materials less well. On such scales r²SCAN's binding energies of gases were off from measurements by -0.1 to +0.1 eV for Sn, -1.2 to -0.3 eV for Ti, -1.1 to -0.3 eV for Cr, +0.3 to +0.4 eV for Fe and +0.2 to +0.9 eV for Co (at most 0.3%), and no other element was tested. A distance between such a line and another element's has that error too, and shifts between like compounds should be surer. On the molecules by which we chose the PAW files, r²SCAN's shifts differed on average from those of all-electron PySCF, whose whole core relaxes, by 0.18 eV for Si (7%; 6 molecules; 0.11 eV in the final-state part alone), 0.05 eV for I (1%; 3 molecules; 0.32 eV in the final-state part alone), 0.34 eV for Ru (5%; 3 molecules; 0.07 eV in the final-state part alone) and 0.15 eV for Al (6%; 6 molecules; 0.09 eV in the final-state part alone). In tests on Al, Cu or Ru, a line moved by 0.02 eV on average and 0.07 at most with the holes twice as far apart, at the same coverage (6 holes, in PBEsol); by 0.01 eV on average and 0.02 at most with a finer k-mesh (6 holes, in PBEsol); by 0.04 eV on average and 0.14 at most with a cutoff of 600 eV and exact projectors (6 holes, in r²SCAN). At the top of a tall species the holes' distance moved one by 0.11 eV. No thicker slab of a metal was tested. No shift of a surface species from a free molecule was checked against measurements, and such a one also has the error of the face's vacuum level. The lines are for this coverage, and include the field of the species in the other cells. In three PBEsol tests outside metals, a quarter of the coverage moved a line by 0.14 to 0.37 eV, or 14 to 27% of the species' change to the vacuum level. A line also depends on its structure: bonds 0.02 Å shorter moved one molecule's Hf 4f by 0.22 eV.", "not_calculated": "The lines of 1 further sort of atom in or beside the species.", "substrate": {"about": "Its own lines are of a hole in a supercell of 128 atoms of the bulk crystal, at the slab's calculated lattice. The scales' crystals have lattices of their own, so even a pure metal's line can differ a little from the one that sets its scale.", "binding_energy_eV": {"Ru 3d5/2": {"r²SCAN": 278.67, "RPBE": 278.71, "PBEsol": 278.68}, "Al 2p3/2": {"r²SCAN": 71.62, "RPBE": 71.71, "PBEsol": 71.67}}, "clean_face's_work_function_eV": {"r²SCAN": 4.75, "RPBE": 4.58, "PBEsol": 4.8}, "work_function_with_the_species_in_r²SCAN_eV": 4.58}, "lines": [{"line": "Si 2p3/2", "atom": "Si1", "which_is": "Si in SiH, bonded to H, and to 2 Ru of the surface", "atoms_like_it_with_itself": 1, "bond_lengths_ang": {"H": [1.49], "surface Ru": [2.23, 2.29]}, "height_over_the_clean_face's_outermost_heavy_atom_ang": 1.8, "binding_energy_eV": {"r²SCAN": 99.27, "RPBE": 99.35, "PBEsol": 99.45}, "shifts": [{"from": "free SiH2I2's Si bonded to 2 H and 2 I", "eV": {"r²SCAN": -4.01, "RPBE": -3.92, "PBEsol": -3.72}, "initial-state_part_in_r²SCAN_eV": -0.96, "final-state_part_in_r²SCAN_eV": -3.05}], "in_r²SCAN": {"bader_charge_without_and_with_the_hole_e": [1.2, 0.02], "species'_gain_of_bader_electrons_with_the_hole": 1.82, "correction_for_the_hole's_images_already_included_eV": 0.0}}, {"line": "I 3d5/2", "atom": "I2", "which_is": "I, bonded to 2 Ru and Al of the surface", "atoms_like_it_with_itself": 1, "bond_lengths_ang": {"surface Ru": [2.72, 2.73], "surface Al": [2.98]}, "height_over_the_clean_face's_outermost_heavy_atom_ang": 2.3, "binding_energy_eV": {"r²SCAN": 619.51, "RPBE": 619.59, "PBEsol": 619.62}, "shifts": [{"from": "free SiH2I2's I bonded to Si", "eV": {"r²SCAN": -2.39, "RPBE": -2.42, "PBEsol": -2.23}, "initial-state_part_in_r²SCAN_eV": 0.59, "final-state_part_in_r²SCAN_eV": -2.98}], "in_r²SCAN": {"bader_charge_without_and_with_the_hole_e": [-0.33, -0.01], "species'_gain_of_bader_electrons_with_the_hole": 0.78, "correction_for_the_hole's_images_already_included_eV": -0.01}}, {"line": "I 3d5/2", "atom": "I3", "which_is": "I, bonded to 2 Ru of the surface", "atoms_like_it_with_itself": 1, "bond_lengths_ang": {"surface Ru": [2.66, 2.72]}, "height_over_the_clean_face's_outermost_heavy_atom_ang": 2.4, "binding_energy_eV": {"r²SCAN": 619.59, "RPBE": 619.67, "PBEsol": 619.68}, "shifts": [{"from": "free SiH2I2's I bonded to Si", "eV": {"r²SCAN": -2.31, "RPBE": -2.34, "PBEsol": -2.17}, "initial-state_part_in_r²SCAN_eV": 0.68, "final-state_part_in_r²SCAN_eV": -2.99}], "in_r²SCAN": {"bader_charge_without_and_with_the_hole_e": [-0.25, 0.03], "species'_gain_of_bader_electrons_with_the_hole": 0.81, "correction_for_the_hole's_images_already_included_eV": -0.01}}, {"line": "Ru 3d5/2", "atom": "Ru4", "which_is": "surface Ru bonded to H, 6 Al and 4 Ru, and to Si of the species", "atoms_like_it_with_itself": 1, "bond_lengths_ang": {"H": [1.75], "Al": [2.57, 2.58, 2.6, 2.62, 2.64, 2.64], "Ru": [2.96, 3.01, 3.03, 3.05], "species Si": [2.23]}, "height_over_the_clean_face's_outermost_heavy_atom_ang": 0.1, "binding_energy_eV": {"r²SCAN": 279.06, "RPBE": 279.08, "PBEsol": 279.02}, "shifts": [{"from": "the substrate's own line", "eV": {"r²SCAN": 0.39, "RPBE": 0.37, "PBEsol": 0.34}, "initial-state_part_in_r²SCAN_eV": 0.28, "final-state_part_in_r²SCAN_eV": 0.11}], "in_r²SCAN": {"bader_charge_without_and_with_the_hole_e": [-1.95, -1.78], "correction_for_the_hole's_images_already_included_eV": 0.0}}, {"line": "Al 2p3/2", "atom": "Al5", "which_is": "surface Al bonded to 6 Ru and 4 Al, and to I of the species", "atoms_like_it_with_itself": 1, "bond_lengths_ang": {"Ru": [2.54, 2.54, 2.6, 2.6, 2.61, 2.62], "Al": [2.92, 2.94, 2.96, 2.97], "species I": [2.98]}, "height_over_the_clean_face's_outermost_heavy_atom_ang": 0.0, "binding_energy_eV": {"r²SCAN": 72.36, "RPBE": 72.42, "PBEsol": 72.39}, "shifts": [{"from": "the substrate's own line", "eV": {"r²SCAN": 0.74, "RPBE": 0.71, "PBEsol": 0.72}, "initial-state_part_in_r²SCAN_eV": 0.84, "final-state_part_in_r²SCAN_eV": -0.1}], "in_r²SCAN": {"bader_charge_without_and_with_the_hole_e": [1.92, 0.43], "correction_for_the_hole's_images_already_included_eV": 0.0}}, {"line": "Ru 3d5/2", "atom": "Ru6", "which_is": "surface Ru bonded to H, 6 Al and 4 Ru", "atoms_like_it_with_itself": 1, "bond_lengths_ang": {"H": [1.85], "Al": [2.55, 2.57, 2.59, 2.6, 2.6, 2.61], "Ru": [2.93, 2.96, 2.99, 3.01]}, "height_over_the_clean_face's_outermost_heavy_atom_ang": 0.0, "binding_energy_eV": {"r²SCAN": 278.58, "RPBE": 278.62, "PBEsol": 278.59}, "shifts": [{"from": "the substrate's own line", "eV": {"r²SCAN": -0.09, "RPBE": -0.09, "PBEsol": -0.09}, "initial-state_part_in_r²SCAN_eV": 0.03, "final-state_part_in_r²SCAN_eV": -0.12}], "in_r²SCAN": {"bader_charge_without_and_with_the_hole_e": [-1.61, -1.48], "correction_for_the_hole's_images_already_included_eV": 0.0}}, {"line": "Ru 3d5/2", "atom": "Ru7", "which_is": "surface Ru bonded to 6 Al and 4 Ru, and to Si and I of the species", "atoms_like_it_with_itself": 1, "bond_lengths_ang": {"Al": [2.6, 2.6, 2.61, 2.61, 2.74, 2.76], "Ru": [2.98, 3.05, 3.12, 3.14], "species Si": [2.29], "species I": [2.72]}, "height_over_the_clean_face's_outermost_heavy_atom_ang": 0.2, "binding_energy_eV": {"r²SCAN": 279.09, "RPBE": 279.11, "PBEsol": 279.07}, "shifts": [{"from": "the substrate's own line", "eV": {"r²SCAN": 0.42, "RPBE": 0.4, "PBEsol": 0.39}, "initial-state_part_in_r²SCAN_eV": 0.38, "final-state_part_in_r²SCAN_eV": 0.04}], "in_r²SCAN": {"bader_charge_without_and_with_the_hole_e": [-1.75, -1.59], "correction_for_the_hole's_images_already_included_eV": 0.0}}], "agreement_of_the_functionals": {"shifts_whose_sign_they_agree_on": 6, "shifts_whose_sign_they_disagree_on": 0, "other_shifts_within_0.1_eV_of_zero_in_one_or_more": 1, "their_mean_span": "0.11 eV, or 7% of the shifts' mean size"}, "clean_face's_top_atoms'_binding_energies_in_r²SCAN_eV": ["Ru bonded to 6 Al and 4 Ru, 0.0 Å deep: 278.53", "Al bonded to 6 Ru and 4 Al, 0.0 Å deep: 71.71", "Al bonded to 8 Ru and 6 Al, 2.1 Å deep: 71.68", "Ru bonded to 8 Al and 6 Ru, 2.1 Å deep: 278.81"], "structure": {"about": "In Å, with z along the outward normal. The atoms with lines are numbered, and the rest of the species and the slab's nearest atoms follow.", "cell_ang": [[11.907, 0.0, 0.0], [-5.954, 8.42, 0.0], [0.0, 0.0, 20.0]], "atoms": ["Si1 0.00 0.00 0.00", "I2 0.13 3.91 0.50", "I3 3.35 0.13 0.55", "Ru4 -1.38 -0.02 -1.75", "Al5 0.15 2.08 -1.85", "Ru6 -4.34 0.00 -1.80", "Ru7 1.66 -0.02 -1.58", "H 0.03 0.00 1.49", "H -2.82 0.29 -0.79", "Ru 1.63 2.09 -3.90", "Ru -1.34 2.10 -3.91", "Al -5.81 -2.08 -1.88", "Al -5.81 2.11 -1.82", "Al -2.85 -2.13 -1.84", "Al -2.82 2.12 -1.83", "Al -5.80 0.00 -3.93", "Al -2.86 -0.01 -3.94", "Al 3.14 -2.14 -1.86", "Ru 1.64 4.22 -1.75", "Al 0.15 -2.14 -1.81", "Al 3.12 2.13 -1.85", "Ru -1.35 4.23 -1.76", "Al 0.16 0.00 -3.89", "Ru 4.64 -0.01 -1.78", "Al 3.14 0.00 -3.89", "Al -5.81 -4.21 -3.88", "Ru -4.32 2.11 -3.92", "Ru -4.32 -2.12 -3.93", "Ru -1.34 -2.11 -3.91", "Ru 1.63 -2.10 -3.90"]}, "run_times": ["the ground state of a slab in VASP, in PBEsol and then RPBE and then r²SCAN (69 atoms): 768 s on 16 vCPUs (Intel Xeon).", "a core hole of a slab in VASP, in PBEsol and then RPBE and then r²SCAN, 7 runs (69 atoms): 677 to 1,325 s each on 16 vCPUs (AMD EPYC, Intel Xeon)."]}